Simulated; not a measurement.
{"formula": "C4H4Li2O6", "space_group": "P2_1/c", "property": "refractive index and optical absorption", "method": {"name": "r²SCAN+rVV10 by independent particles, moved to HSE06's gap, without excitons, local fields, phonons or spin–orbit coupling", "program": "dft", "known_error": "In our tests on 54 crystals with direct gaps over 1.2 eV, it missed the refractive index measured below the gap by 3% on average, while Abbe numbers were about a quarter too high, and absorption near the edge was often only half the measured."}, "notes": ["Local fields, which are strong in a molecule or a molecular ion, would lower the index most along its bonds, and can halve the birefringence, though they hardly changed a carbonate's.", "The onsets share the error of HSE06's gap. In our tests on 19 crystals other than halides to which it gave over 6 eV, HSE06 missed the measured gap, mostly an edge of absorption, by 0.65 eV on average, and was usually too narrow.", "Coordinates of k are in the reciprocal axes of the conventional cell.", "The remaining notes are on the crystal's structure and ground state.", "The gap in r²SCAN+rVV10 is typically 20 to 30% too narrow, by our tests."], "values": {"refractive_index_at_long_wavelengths": 1.6, "electronic_permittivity": 2.55, "refractive_index_at_589_nm": 1.61, "refractive_index_at_589_nm_by_polarisation": {"at 34° from a": 1.52, "at 35° from c": 1.62, "along b": 1.69}, "birefringence_at_long_wavelengths": 0.16, "birefringence_at_589_nm": 0.168, "abbe_number": 62, "onset_of_direct_absorption_at_1_per_μm_eV": 6.24, "onset_above_band_gap_eV": 0.02, "onset_of_direct_absorption_at_10_per_μm_eV": 6.47, "direct_absorption_at_589_nm_per_μm": 0, "efficiency_of_an_ideal_solar_cell_0.5_μm_thick_by_direct_absorption_percent": 0.0}, "structure": {"cell": {"a": 12.058, "b": 4.973, "c": 9.207, "beta": 90.51}, "sites": [["Li", "4e", 0.0541, 0.0633, 0.3029], ["Li", "4e", 0.427, 0.692, 0.2565], ["H", "4e", 0.15, 0.2178, 0.5498], ["H", "4e", 0.1633, 0.7456, 0.651], ["H", "4e", 0.3, 0.2253, 0.8842], ["H", "4e", 0.338, 0.6971, 1.0014], ["C", "4e", 0.1067, 0.5711, 0.4241], ["C", "4e", 0.1794, 0.0766, 0.0344], ["C", "4e", 0.2987, 0.0854, 0.9759], ["C", "4e", 0.3729, 0.1983, 0.0969], ["O", "4e", 0.079, 0.0517, 0.8088], ["O", "4e", 0.0812, 0.6922, 0.9544], ["O", "4e", 0.1761, 0.5557, 0.671], ["O", "4e", 0.3325, 0.6673, 0.4233], ["O", "4e", 0.3659, 0.0524, 0.6194], ["O", "4e", 0.4332, 0.0416, 0.1697]], "relaxed_in": "r²SCAN+rVV10", "starting_structure": "a measured one from the Crystallography Open Database"}, "ground_state": {"method": "r²SCAN+rVV10", "program": "dft", "energy_above_hull_meV_per_atom": 128, "magnetic_order": "none"}, "notes_on_the_results": {"notes": ["Every transition is moved up by 1.32 eV, which makes the least direct gap 6.22 eV, as in HSE06. That is also its band gap.", "The transition across r²SCAN+rVV10's least direct gap, at the zone-boundary point k = (0.5, 0, 0), is weak: its Kane energy 2|p|²/m is 0.19 eV, as a mean over polarisations. The first transition at that point whose mean Kane energy is 1 eV or more lies 1.53 eV higher.", "Some polarisation reaches 1 per μm at 6.22 eV, and at 6.62 eV all of them do, a spread of 0.40 eV. The first polarisation lies at 26° from a and the last at 23° from c, 87° apart.", "Up to 13 eV, the mean ε₂, smoothed by 0.1 eV, has 5 peaks, of which the lowest in energy and the most prominent are 0.50 at 6.6 eV, 1.8 at 7.8 eV, 2.1 at 8.7 eV and 1.6 at 9.6 eV."]}, "run_times": {"this_property": ["HSE06 single point with band energies (64 atoms, 8 k-points, bands at 4 k-points): 56 s on 16 vCPUs (Intel Xeon).", "r²SCAN+rVV10 single point with independent-particle optics (64 atoms, 36 k-points, 18-point k-mesh for the optics, 267 bands, k·p interpolation between the k-points): 59 s on 16 vCPUs (Intel Xeon).", "r²SCAN+rVV10 single point with independent-particle optics (64 atoms, 36 k-points, 1 k-point for the optics, 99 empty bands): 22 s on 16 vCPUs (AMD EPYC).", "Together these used 37 vCPU-minutes."]}}